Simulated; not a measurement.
{"formula": "Li8TaO6", "space_group": "P-1", "property": "phonon spectrum", "method": {"name": "harmonic phonons by finite displacements in r²SCAN", "program": "The DFT code for the forces and phonopy 4.13 for the interpolation, with our own scripts for the force constants and sums", "known_error": "In our tests of r²SCAN on magnetic insulators, mostly with a U, the highest optical frequency at Γ, without any longitudinal shift, was typically 1% from the measured one and at worst 35% (17 crystals), and the entropy, which lacks the spins' part, up to 22% too low (4)."}, "notes": ["The force constants are from frozen waves at 8 distinct wavevectors, on a superlattice that is at least 10 Å across.", "The LO–TO splitting is from Born charges and ε∞ found by perturbation theory with PBEsol+U, on the crystal as relaxed in PBEsol+U, with a U of 2.5 eV on Ta, so the longitudinal modes and the highest frequency are less sure than the rest.", "The optical frequencies at Γ are without the shift of the longitudinal modes.", "The sums over the modes are given whether or not the crystal survives to each temperature, and leave out anharmonicity, thermal expansion and the spins' part.", "An instability between the calculated wavevectors could be missed, as could a weak one to a uniform strain.", "The Debye temperature is that of a Debye spectrum with the same mean frequency, and can lie far from the usual one, which rests on the sound waves.", "The dispersion's lines are in the reciprocal axes of the conventional cell, and run from Γ up to the wave that doubles the primitive cell. A point with * is interpolated, which is least sure for the lowest branches, and can make a real mode imaginary. At ζ = 0 the longitudinal modes have their shift for that direction.", "Wavevectors q are in the reciprocal axes of the conventional cell.", "The values leave out spin–orbit coupling.", "The remaining notes are on the crystal's structure and ground state.", "The magnetic orders were compared without spin–orbit coupling, which is strong on Ta, and can change which is lowest.", "r²SCAN can choose the wrong magnetic order, or give one to a crystal that really has none."], "caution": "The crystal's structure or ground state is in some doubt; see the notes after the results.", "values": {"has_imaginary_modes": false, "highest_frequency_cm-1": 776, "optical_frequencies_at_gamma_cm-1": [185, 195, 197, 212, 217, 230, 244, 254, 264, 301, 306, 314, 323, 339, 369, 378, 382, 392, 400, 405, 419, 429, 447, 458, 458, 464, 473, 494, 514, 532, 543, 546, 548, 558, 570, 613, 616, 624, 626, 634, 656, 697], "highest_longitudinal_frequency_at_gamma_cm-1": 771, "frequencies_at_zone_boundary_cm-1": {"q = (1/2, 1/2, 0)": [85, 106, 133, 138, 175, 209, 222, 238, 242, 257, 258, 285, 301, 308, 318, 319, 327, 355, 360, 371, 377, 402, 406, 411, 412, 443, 454, 474, 480, 494, 499, 517, 522, 527, 547, 550, 579, 599, 605, 623, 628, 657, 672, 690, 759], "q = (1/2, 0, 1/2)": [92, 114, 139, 161, 178, 194, 201, 224, 257, 265, 272, 289, 296, 312, 319, 323, 337, 344, 351, 366, 382, 384, 406, 412, 419, 438, 454, 466, 476, 485, 501, 514, 529, 529, 550, 568, 589, 592, 594, 611, 630, 665, 675, 695, 768], "q = (0, 1/2, 0)": [95, 108, 145, 163, 168, 200, 215, 237, 247, 250, 284, 292, 306, 312, 323, 334, 334, 352, 363, 373, 378, 391, 406, 407, 414, 426, 444, 464, 479, 482, 484, 519, 519, 529, 557, 568, 591, 599, 609, 620, 623, 656, 679, 688, 748], "q = (1/2, 0, 0)": [100, 124, 130, 166, 186, 203, 210, 224, 235, 251, 267, 279, 284, 303, 315, 327, 345, 355, 358, 383, 391, 400, 406, 416, 426, 452, 455, 470, 474, 474, 497, 511, 527, 534, 543, 563, 578, 593, 604, 631, 638, 642, 675, 685, 754], "q = (0, 0, 1/2)": [102, 110, 129, 140, 161, 174, 222, 229, 234, 254, 262, 276, 283, 304, 320, 327, 358, 372, 378, 389, 395, 403, 412, 430, 441, 450, 462, 472, 476, 479, 483, 508, 532, 545, 557, 563, 590, 601, 612, 618, 623, 634, 651, 686, 729], "q = (0, 1/2, 1/2)": [105, 114, 140, 170, 178, 191, 224, 225, 249, 262, 264, 284, 284, 297, 304, 322, 335, 337, 371, 377, 390, 393, 405, 410, 442, 442, 459, 460, 477, 489, 500, 504, 516, 537, 544, 560, 601, 607, 612, 619, 625, 634, 671, 676, 762], "q = (1/2, 1/2, 1/2)": [108, 115, 136, 174, 183, 198, 223, 225, 245, 255, 284, 289, 301, 302, 311, 327, 339, 345, 367, 370, 395, 403, 404, 415, 417, 423, 458, 460, 483, 490, 491, 517, 523, 533, 545, 569, 577, 597, 602, 623, 635, 645, 668, 680, 776]}, "dispersion_cm-1": {"(ζ, 0, 0)": {"ζ = 0": [0, 0, 0, 195, 197, 197, 213, 217, 230, 247, 264, 266, 301, 306, 319, 339, 352, 375, 378, 387, 392, 400, 406, 419, 429, 450, 458, 459, 466, 473, 494, 528, 532, 546, 548, 558, 568, 612, 613, 624, 624, 632, 656, 697, 736], "ζ = 1/4*": [74, 76, 114, 184, 185, 197, 211, 219, 245, 252, 266, 279, 281, 297, 317, 327, 345, 356, 372, 384, 394, 410, 414, 416, 429, 438, 455, 463, 469, 476, 503, 510, 533, 537, 550, 561, 579, 597, 613, 621, 636, 642, 658, 696, 743], "ζ = 1/2": [100, 124, 130, 166, 186, 203, 210, 224, 235, 251, 267, 279, 284, 303, 315, 327, 345, 355, 358, 383, 391, 400, 406, 416, 426, 452, 455, 470, 474, 474, 497, 511, 527, 534, 543, 563, 578, 593, 604, 631, 638, 642, 675, 685, 754]}, "(0, ζ, 0)": {"ζ = 0": [0, 0, 0, 187, 195, 197, 217, 219, 232, 245, 264, 279, 301, 306, 320, 339, 353, 369, 378, 383, 392, 400, 413, 419, 429, 450, 458, 459, 464, 473, 494, 519, 532, 544, 546, 558, 569, 613, 614, 619, 624, 633, 656, 697, 747], "ζ = 1/4*": [65, 75, 111, 167, 191, 201, 209, 218, 241, 265, 275, 289, 292, 300, 317, 331, 346, 368, 374, 380, 391, 395, 403, 406, 429, 435, 447, 457, 473, 486, 492, 510, 522, 538, 554, 567, 587, 597, 615, 618, 623, 647, 667, 693, 747], "ζ = 1/2": [95, 108, 145, 163, 168, 200, 215, 237, 247, 250, 284, 292, 306, 312, 323, 334, 334, 352, 363, 373, 378, 391, 406, 407, 414, 426, 444, 464, 479, 482, 484, 519, 519, 529, 557, 568, 591, 599, 609, 620, 623, 656, 679, 688, 748]}, "(0, 0, ζ)": {"ζ = 0": [0, 0, 0, 185, 195, 197, 212, 217, 231, 245, 256, 264, 301, 306, 322, 339, 361, 378, 382, 392, 397, 400, 407, 419, 429, 458, 458, 463, 473, 477, 494, 532, 541, 546, 548, 558, 565, 613, 616, 624, 626, 633, 656, 697, 719], "ζ = 1/4*": [59, 72, 102, 160, 177, 190, 210, 225, 236, 255, 258, 263, 281, 305, 331, 343, 360, 376, 382, 386, 396, 401, 410, 423, 442, 445, 454, 460, 469, 490, 496, 521, 534, 544, 553, 557, 580, 608, 614, 620, 624, 634, 654, 690, 725], "ζ = 1/2": [102, 110, 129, 140, 161, 174, 222, 229, 234, 254, 262, 276, 283, 304, 320, 327, 358, 372, 378, 389, 395, 403, 412, 430, 441, 450, 462, 472, 476, 479, 483, 508, 532, 545, 557, 563, 590, 601, 612, 618, 623, 634, 651, 686, 729]}}, "density_of_states": {"bin_width_cm-1": 40, "percent_of_modes": [0, 1, 4, 3, 5, 6, 7, 7, 7, 8, 8, 8, 7, 7, 6, 7, 4, 2, 1, 1]}, "mean_frequency_cm-1": 408, "mean_frequency_by_element_cm-1": {"Li": 444, "Ta": 161, "O": 401}, "debye_temperature_of_the_mean_frequency_K": 783, "widest_gap_cm-1": 15, "branch_groups": [{"branches": 44, "range_cm-1": [0, 699], "kinetic_energy_percent": {"Li": 54, "O": 40}}, {"branches": 1, "range_cm-1": [714, 776], "kinetic_energy_percent": {"O": 54, "Li": 46}}], "zero_point_energy_meV_per_atom": 75.9, "vibrational_free_energy_meV_per_atom": {"50 K": 76, "100 K": 75, "200 K": 70, "298 K": 58, "600 K": -13, "1000 K": -162}, "vibrational_entropy_J_per_K_mol_atoms": {"50 K": 0.5, "100 K": 2.4, "200 K": 8.6, "298 K": 14.8, "600 K": 29.3, "1000 K": 41.4}, "isochoric_heat_capacity_J_per_K_mol_atoms": {"50 K": 1.3, "100 K": 5.1, "200 K": 13.2, "298 K": 18.0, "600 K": 22.8, "1000 K": 24.1}, "isochoric_specific_heat_at_298_K_J_per_g_K": 0.81, "mean_on_site_force_constant_N_per_m": {"Li": 91, "Ta": 429, "O": 173}, "rms_displacement_along_one_axis_at_298_K_Å": {"Li": 0.109, "Ta": 0.059, "O": 0.081}, "rms_displacement_along_one_axis_at_0_K_Å": {"Li": 0.081, "Ta": 0.028, "O": 0.056}, "rms_displacement_by_axis_at_298_K_Å": {"Li": {"a": 0.11, "b": 0.112, "c": 0.108}, "Ta": {"a": 0.062, "b": 0.058, "c": 0.059}, "O": {"a": 0.08, "b": 0.081, "c": 0.08}}}, "structure": {"cell": {"a": 5.33, "b": 5.446, "c": 5.932, "alpha": 91.01, "beta": 116.07, "gamma": 118.96}, "sites": [["Li", "2i", 0.1293, 0.2355, 0.636], ["Li", "2i", 0.2625, 0.4973, 0.3674], ["Li", "2i", 0.3009, 0.6301, 0.9745], ["Li", "2i", 0.4126, 0.8986, 0.6481], ["Ta", "1a", 0, 0, 0], ["O", "2i", 0.1291, 0.9052, 0.7542], ["O", "2i", 0.1541, 0.7629, 0.2442], ["O", "2i", 0.4783, 0.3917, 0.2388]], "relaxed_in": "r²SCAN", "starting_structure": "a calculated one from the Open Quantum Materials Database"}, "ground_state": {"method": "r²SCAN", "program": "dft", "energy_above_hull_meV_per_atom": 91, "magnetic_order": "antiferromagnetic"}, "notes_on_the_results": {"notes": ["The zone's boundary is listed only where a wave doubles the cell. The softest mode there has 71% of its kinetic energy on Ta, 17% on O and 12% on Li, and moves the atoms mostly along c.", "The forces are those of its calculated antiferromagnetic order at 0 K.", "The remaining notes are on the crystal's structure and ground state.", "The crystal's relaxation began in space group R-3 with 15 atoms in the primitive cell, and didn't keep that symmetry.", "Without a U, the gap in r²SCAN of a compound with moments on an open d shell can be several times too narrow."]}, "run_times": {"this_property": ["r²SCAN single point, 217 runs (spin-polarised): from 30 s (30 atoms, 240 k-points) to 2.5 min (60 atoms, 120 k-points) on 16 vCPUs (AMD EPYC), summing to 4.8 h.", "PBEsol+U single point, 3 runs (30 atoms, spin-polarised): from 11 s (48 k-points) to 22 s (168 k-points) on 16 vCPUs (AMD EPYC), summing to 45 s.", "PBEsol+U search for the lowest filling of the orbitals (30 atoms, 12 k-points, spin-polarised, light settings): 37 s on 4 vCPUs (AMD EPYC).", "PBEsol+U relaxation (30 atoms, 48 k-points, spin-polarised, 7 steps): 17 s on 16 vCPUs (AMD EPYC).", "PBEsol+U single point with band energies, 3 runs (30 atoms, 168 k-points, spin-polarised): from 20 s (bands at 15 k-points) to 41 s (bands at 145 k-points) on 16 vCPUs (AMD EPYC), summing to 83 s.", "PBEsol+U DFPT permittivity and Born charges with their ground state (30 atoms, 90 k-points, 144-point k-mesh for the field's response in a reduced basis, spin-polarised): 4.2 min on 16 vCPUs (AMD EPYC).", "phonopy, phonon spectrum and thermal properties from given force constants (15 atoms): 35 s on 4 vCPUs (Intel Xeon).", "phonopy, phonon density of states from given force constants (15 atoms): 16 s on 4 vCPUs (Intel Xeon).", "phonopy, phonon dispersion from given force constants (15 atoms): 2 s on 4 vCPUs (Intel Xeon).", "Together these used 79 vCPU-hours."]}}